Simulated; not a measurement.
{"formula": "NaBi(SeO4)2", "space_group": "C2/m", "property": "refractive index and optical absorption", "method": {"name": "r²SCAN by independent particles, moved to HSE06's gap, without excitons, local fields, phonons or spin–orbit coupling", "program": "dft", "known_error": "In our tests on 54 crystals with direct gaps over 1.2 eV, it missed the refractive index measured below the gap by 3% on average, while Abbe numbers were about a quarter too high, and absorption near the edge was often only half the measured."}, "notes": ["If p, d or f levels of Bi form a band edge, spin–orbit coupling mixes them, which can shrink the spread between polarisations.", "The onsets share the error of HSE06's gap. In our tests on 56 compounds of Tl, Pb or Bi, HSE06 without spin–orbit coupling missed the measured gap by 0.5 eV on average, and was usually too wide.", "Coordinates of k are in the reciprocal axes of the conventional cell.", "The remaining notes are on the crystal's structure and ground state.", "With spin–orbit coupling a gap in r²SCAN is usually too narrow, so it needn't be nearer the real one than the gap without."], "caution": "Some of these results are doubtful; see the notes after them.", "structure": {"cell": {"a": 8.613, "b": 5.729, "c": 7.567, "beta": 90.36}, "sites": [["Na", "2a", 0, 0, 0], ["Bi", "2c", 0, 0, 0.5], ["Se", "4i", 0.364, 0, 0.2518], ["O", "4i", 0.26, 0, 0.0754], ["O", "4i", 0.2669, 0, 0.4408], ["O", "8j", 0.0232, 0.2636, 0.7413]], "relaxed_in": "r²SCAN", "starting_structure": "a calculated one, made by putting other elements into a structure from the Materials Project or the Crystallography Open Database and relaxing it with the learned potential PET-OMat"}, "values": {"refractive_index_at_long_wavelengths": 1.81, "electronic_permittivity": 3.28, "refractive_index_at_589_nm": 1.85, "refractive_index_at_589_nm_by_polarisation": {"at 12° from a": 1.83, "along b": 1.84, "at 12° from c": 1.88}, "birefringence_at_long_wavelengths": 0.045, "birefringence_at_589_nm": 0.046, "abbe_number": 30, "onset_of_direct_absorption_at_1_per_μm_eV": 4.95, "onset_above_band_gap_eV": 0.32, "onset_of_direct_absorption_at_10_per_μm_eV": 5.24, "direct_absorption_at_589_nm_per_μm": 0, "efficiency_of_an_ideal_solar_cell_0.5_μm_thick_by_direct_absorption_percent": 0.0}, "ground_state": {"method": "r²SCAN", "program": "dft", "energy_above_hull_meV_per_atom": 23, "magnetic_order": "none"}, "notes_on_the_results": {"notes": ["Every transition is moved up by 0.98 eV, which makes the least direct gap 4.93 eV, as in HSE06. The band gap in HSE06 is 4.63 eV, and without phonons nothing is absorbed between the two.", "The transition across r²SCAN's least direct gap, at the zone-boundary point k = (0, 0, 0.5), is allowed: its Kane energy 2|p|²/m is 1.20 eV, as a mean over polarisations.", "Some polarisation reaches 1 per μm at 4.93 eV, and at 5.19 eV all of them do, a spread of 0.26 eV. The first polarisation lies at 16° from c and the last along b, 90° apart.", "Up to 12 eV, the mean ε₂, smoothed by 0.1 eV, has peaks of 2.6 at 5.5 eV, 5.1 at 7.3 eV, 3.6 at 10.0 eV and 3.0 at 11.3 eV.", "Spin–orbit coupling, which is left out, narrows the least direct gap by 0.59 eV, and may move the onsets by as much.", "The remaining notes are on the crystal's structure and ground state.", "The crystal lies 23 meV per atom above another structure of this formula, one from OQMD in space group I-4.", "Without spin–orbit coupling, a wide gap in r²SCAN of an oxide of Bi is typically within about 10% of the measured edge of absorption."]}, "run_times": {"this_property": ["HSE06 single point with band energies (12 atoms, 36 k-points, bands at 6 k-points): 9 s on 16 vCPUs (AMD EPYC).", "r²SCAN single point with independent-particle optics (12 atoms, 96 k-points, 48-point k-mesh for the optics, 92 bands, k·p interpolation between the k-points): 39 s on 4 vCPUs (Intel Xeon).", "r²SCAN single point with independent-particle optics (12 atoms, 96 k-points, 1 k-point for the optics, 23 empty bands): 19 s on 4 vCPUs (Intel Xeon).", "Together these used 6.3 vCPU-minutes."]}}